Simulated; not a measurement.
{"formula": "Rh8Zn5B4", "space_group": "Cmmm", "property": "plasma frequency and Fermi velocity", "method": {"name": "r²SCAN", "program": "The DFT code and BoltzTraP2 26.3.1", "known_error": "In our tests on 28 metals, its plasma frequencies missed the measured ones by 13% in the median and were mostly too high, most of all in the magnets Fe and FeSn, at 1.7 and 2.6 times the measured."}, "notes": ["BoltzTraP2 interpolated the bands from 452 irreducible k-points. The sums over the Fermi surface are at 300 K, without spin–orbit coupling. The plasma frequency is Drude's, unscreened. All electrons are taken to have one mean free path λ, which isn't calculated. Correlations that make electrons heavier are left out."], "structure": {"cell": {"a": 8.422, "b": 16.947, "c": 2.838}, "sites": [["Rh", "4e", 0.25, 0.25, 0], ["Rh", "4i", 0, 0.1219, 0], ["Rh", "8p", 0.1736, 0.4072, 0], ["Zn", "2c", 0.5, 0, 0.5], ["Zn", "4h", 0.1466, 0, 0.5], ["Zn", "4j", 0, 0.304, 0.5], ["B", "8q", 0.1879, 0.155, 0.5]], "relaxed_in": "r²SCAN", "starting_structure": "a calculated one from the Materials Project"}, "values": {"plasma_frequency_eV": 3.88, "rms_fermi_velocity_1e5_m_per_s": 5.61, "resistivity_times_mean_free_path_1e-16_ohm_m2": 19.3, "lowest_plasma_frequency_eV": 2.77, "highest_plasma_frequency_eV": 4.88, "resistivity_times_mean_free_path_along_best_axis_1e-16_ohm_m2": 12.2, "resistivity_times_mean_free_path_along_worst_axis_1e-16_ohm_m2": 36.0}, "ground_state": {"method": "r²SCAN", "program": "dft", "energy_above_hull_meV_per_atom": 5, "magnetic_order": "none"}, "notes_on_the_results": {"notes": ["The plasma frequency is 4.88 eV along c, 3.70 along a and 2.77 along b, with a root mean square of 3.88.", "The resistivity times λ is 12.2 × 10⁻¹⁶ Ω m² along c, 21.8 along a and 36.0 along b, with a harmonic mean of 19.3."]}, "run_times": {"this_property": ["r²SCAN single point with band energies, 5 runs (17 atoms, 210 k-points): from 8 s (bands at 72 k-points) to 25 s (bands at 452 k-points) on 16 vCPUs (AMD EPYC), summing to 92 s.", "BoltzTraP2, band interpolation and Boltzmann transport, 3 runs (17 atoms): from 4 s (9 bands, 452 irreducible k-points) to 5 s (8 bands, 175 irreducible k-points) on 4 vCPUs (AMD EPYC), summing to 14 s.", "Together these used 25 vCPU-minutes."]}}